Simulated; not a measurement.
{"formula": "Zr2Rh4Pd2B", "space_group": "I4/mmm", "property": "relaxed structure and formation energy", "method": {"name": "r²SCAN", "program": "dft", "known_error": "On alloys and other crystals with few anions or none in our tests, it missed measured formation enthalpies by 0.05 eV per atom and volumes by 1.5% on average. Its competing phases and elements may have used any of our builds. Put on one zero, their energies agreed within 0.13 meV per atom in nine of ten, but about one magnetic run in fifty ended in another state."}, "notes": ["A learned potential took the relaxation's first steps, and DFT finished it. No distortion of lower symmetry was looked for, except any that an order of spins or orbitals brings, so the crystal may be unstable against one.", "The hull is built from a list of measured and predicted phases of these elements, in the same method. Most of those were relaxed by a learned potential and then loosely by DFT, which in a few left the potential's cell as it was.", "In our tests the cohesive energies of 22 transition metals missed by 0.4 eV per atom on average, and a compound carries its elements' errors in proportion.", "The states at the Fermi level are averaged over about 0.1 eV.", "Our list of phases has no other structure of this formula, so none was compared."], "values": {"formation_energy_eV_per_atom": -0.848, "energy_above_hull_meV_per_atom": 6, "cohesive_energy_eV_per_atom": 6.13, "band_gap_eV": 0.0, "states_at_fermi_level_per_eV_per_atom": 0.48, "unenhanced_sommerfeld_coefficient_mJ_per_K2_per_mol_of_atoms": 1.13, "density_g_per_cm3": 10.36, "volume_Å3_per_atom": 14.57, "magnetic_order": "none", "dimensions_of_bonding": 3, "is_polar": false, "nearest_neighbours_Å": {"Rh–B": 2.06, "Pd–B": 2.08, "Zr–Rh": 2.84}, "neighbours": {"Zr": "8 Rh at 2.84 Å and 4 Pd at 2.87 Å [cuboctahedron]", "Rh": "1 B at 2.06 Å, 4 Pd (2 at 2.76 and 2 at 2.93 Å), 4 Rh (2 at 2.82 and 2 at 2.91 Å) and 4 Zr at 2.84 Å", "Pd": "1 B at 2.08 Å, 8 Rh (4 at 2.76 and 4 at 2.93 Å) and 4 Zr at 2.87 Å", "B": "4 Rh at 2.06 Å and 2 Pd at 2.08 Å [BRh₄Pd₂ octahedron]"}, "shortest_distances_of_other_pairs_Å": {"Pd–Pd": 3.81, "Zr–Zr": 3.99}, "lowest_mixture_of_other_formulas": [{"formula": "Zr2Rh6B", "space_group": "Fm-3m", "share_of_atoms": 0.63, "formation_energy_eV_per_atom": -0.882, "structure_is_by_analogy": true}, {"formula": "ZrPd3", "space_group": "P6_3/mmc", "share_of_atoms": 0.296, "formation_energy_eV_per_atom": -0.847, "structure_is_from": "the Materials Project"}, {"formula": "RhB", "space_group": "P6_3/mmc", "share_of_atoms": 0.049, "formation_energy_eV_per_atom": -0.435, "structure_is_from": "the Materials Project"}, {"formula": "ZrB2", "space_group": "P6/mmm", "share_of_atoms": 0.025, "formation_energy_eV_per_atom": -1.063, "structure_is_from": "the Materials Project"}], "energy_above_that_mixture_meV_per_atom": 6}, "structure": {"cell": {"a": 5.736, "c": 7.971}, "sites": [["Zr", "4d", 0, 0.5, 0.25], ["Rh", "8h", 0.2538, 0.2538, 0], ["Pd", "4e", 0, 0, 0.2612], ["B", "2a", 0, 0, 0]], "relaxed_in": "r²SCAN", "before_relaxation": {"source": "a calculated one from the Alexandria database", "space_group": "I4/mmm", "cell": {"a": 5.79, "c": 8.038}, "sites": [["Zr", "4d", 0, 0.5, 0.25], ["Rh", "8h", 0.2537, 0.2537, 0], ["Pd", "4e", 0, 0, 0.2613], ["B", "2a", 0, 0, 0]]}}, "notes_on_the_results": {"notes": ["The formation energy is relative to ω-Zr (lower in r²SCAN than its usual form), fcc Rh, fcc Pd (ferromagnetic in r²SCAN, unlike the real metal; the moments lower that metal by about 10 meV per Pd atom) and α-rhombohedral B.", "No lower state came from starting with parallel spins."]}, "run_times": {"relaxation_and_ground_state": ["The learned potential PET-MAD, first guess at the structure, which DFT may not use (9 atoms): 10 s on 4 vCPUs (AMD EPYC).", "r²SCAN single point, 5 runs (9 atoms): from 5 s (75 k-points, spin-polarised) to 17 s (9×9×9 k-mesh) on 4 vCPUs (AMD EPYC), summing to 54 s.", "r²SCAN relaxation (9 atoms, 7×7×7 k-mesh, 5 steps): 18 s on 4 vCPUs (AMD EPYC).", "r²SCAN relaxation (9 atoms, 9×9×9 k-mesh, 4 steps): 12 s on 16 vCPUs (AMD EPYC).", "r²SCAN single point with band energies (9 atoms, 7×7×7 k-mesh, bands at 150 k-points): 21 s on 4 vCPUs (AMD EPYC).", "Together these used 10 vCPU-minutes."]}}